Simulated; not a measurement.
{"formula": "NbMo7", "space_group": "P4/mmm", "property": "orbital make-up of the electronic states", "method": {"name": "r²SCAN, with Löwdin's projections of the states", "program": "our DFT code", "known_error": "In our tests on 61 crystals, our DFT code and VASP agreed within 0.05 eV on a centre and 1 point on a share nine times in ten, but another choice of orbitals often changes a share by 10 to 60% of itself, and typically moves a centre by 0.1 eV, or by 0.3 for an early metal's d and 0.7 for a metal's p."}, "notes": ["Our DFT code projects the states on free atoms' orbitals, made orthogonal by Löwdin's method, and our own script averages over energy, so counts and shares are approximate.", "A shell's centre is the mean energy of the middle 80% of its filled states, over all its element's atoms, and its marks are the means around their 10% and 90% points. Its count includes its share of the bonds, so a formally empty shell has one too.", "Energies are from the Fermi level, and states are counted down to −17 eV. A shell may have gaps between its marks, so its centre is a mean and needn't be a level. Weight in a distant band can pull a mark far out, and the centre too.", "Densities of states are of both spins, and are converged to about 5%, except beside narrow peaks and in dips. Those at the Fermi level are averaged over about 0.1 eV, so beside a steep edge they take in its tail.", "The rest of the states lies in shells that aren't named, such as most elements' outer s, or in no orbital, as between the atoms. Most metals' empty p shells aren't projected on, so their neighbours' counts and shares take in part of that weight."], "structure": {"cell": {"a": 4.479, "c": 6.34}, "sites": [["Nb", "1a", 0, 0, 0], ["Mo", "1b", 0, 0, 0.5], ["Mo", "1c", 0.5, 0.5, 0], ["Mo", "1d", 0.5, 0.5, 0.5], ["Mo", "4i", 0, 0.5, 0.2526]], "relaxed_in": "r²SCAN", "starting_structure": "a calculated one from the Open Quantum Materials Database"}, "values": {"filled_shells": {"Nb 4d": {"electrons_per_atom": 4.1, "centre_eV": -2.62, "lower_mark_eV": -4.5, "upper_mark_eV": -0.9}, "Mo 4d": {"electrons_per_atom": 5.1, "centre_eV": -2.77, "lower_mark_eV": -4.5, "upper_mark_eV": -1.0}}, "states_at_the_fermi_level_per_eV_per_atom": 0.44, "mean_states_per_eV_per_atom_in_ranges_from_the_fermi_level": {"−1.5 to 0 eV": 0.77, "−0.3 to 0 eV": 0.5, "0 to 0.3 eV": 0.48, "0 to 1.5 eV": 0.84}, "shares_at_the_fermi_level_percent": {"Mo 4d": 77, "Nb 4d": 9, "the rest": 14}, "states_at_the_fermi_level_per_eV_per_atom_of_its_element": {"Nb 4d": 0.31, "Mo 4d": 0.38}}, "ground_state": {"method": "r²SCAN", "program": "our DFT code", "energy_above_hull_meV_per_atom": 0, "magnetic_order": "none"}, "notes_on_the_results": {"notes": ["Within 1.5 eV of the Fermi level the density of states, per eV and atom and averaged over about 0.1 eV, is highest (1.77) at the lower end of that range. Within 1.5 eV of the Fermi level it is lowest (0.44) at the Fermi level."]}, "run_times": {"this_property": ["Our DFT code, r²SCAN single point with density of states (8 atoms, 384 k-points, 2,475-point k-mesh for the density of states): 8 s on 16 vCPUs (AMD EPYC)."]}}